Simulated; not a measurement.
{"formula": "La2Ni4PdAs3", "space_group": "P-4m2", "property": "plasma frequency and Fermi velocity", "method": {"name": "r²SCAN", "program": "The DFT code and BoltzTraP2 26.3.1", "known_error": "In our tests on 28 metals, its plasma frequencies missed the measured ones by 13% in the median and were mostly too high, most of all in the magnets Fe and FeSn, at 1.7 and 2.6 times the measured."}, "notes": ["BoltzTraP2 interpolated the bands from 765 irreducible k-points. The sums over the Fermi surface are at 300 K, without spin–orbit coupling. The plasma frequency is Drude's, unscreened. All electrons are taken to have one mean free path λ, which isn't calculated. Correlations that make electrons heavier are left out."], "values": {"plasma_frequency_eV": 3.02, "rms_fermi_velocity_1e5_m_per_s": 2.97, "resistivity_times_mean_free_path_1e-16_ohm_m2": 17.4, "lowest_plasma_frequency_eV": 1.65, "highest_plasma_frequency_eV": 3.51, "resistivity_times_mean_free_path_along_best_axis_1e-16_ohm_m2": 13.2, "resistivity_times_mean_free_path_along_worst_axis_1e-16_ohm_m2": 47.5}, "structure": {"cell": {"a": 4.18, "c": 9.722}, "sites": [["La", "2g", 0, 0.5, 0.2485], ["Ni", "1a", 0, 0, 0], ["Ni", "1b", 0.5, 0.5, 0], ["Ni", "2g", 0, 0.5, 0.6326], ["Pd", "1c", 0.5, 0.5, 0.5], ["As", "1d", 0, 0, 0.5], ["As", "2g", 0, 0.5, 0.8742]], "relaxed_in": "r²SCAN", "starting_structure": "a calculated one from the Alexandria database"}, "ground_state": {"method": "r²SCAN", "program": "dft", "energy_above_hull_meV_per_atom": 64, "magnetic_order": "none"}, "notes_on_the_results": {"notes": ["The plasma frequency is 3.51 eV in the ab plane and 1.65 along c, with a root mean square of 3.02. On their own k-mesh, these sums have 0.67 states per eV and atom at the Fermi level.", "The resistivity times λ is 13.2 × 10⁻¹⁶ Ω m² in the ab plane and 47.5 along c, with a harmonic mean of 17.4."]}, "run_times": {"this_property": ["r²SCAN single point with band energies (10 atoms, 256 k-points, bands at 56 k-points): 31 s on 4 vCPUs (AMD EPYC).", "r²SCAN single point with band energies, 6 runs (10 atoms, 256 k-points): from 18 s (bands at 126 k-points) to 37 s (bands at 765 k-points) on 16 vCPUs (AMD EPYC), summing to 2.8 min.", "BoltzTraP2, band interpolation and Boltzmann transport, 4 runs (10 atoms, 7 bands): from 3 s (56 irreducible k-points) to 8 s (765 irreducible k-points) on 4 vCPUs (AMD EPYC), summing to 18 s.", "Together these used 48 vCPU-minutes."]}}